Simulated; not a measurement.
{"defect": "interstitial H", "place": "0.5 Å into the amorphous HfO₂ from interface 2, monolayer MoS₂ over amorphous HfO₂", "stack": "amorphous HfO₂ on monolayer MoS₂", "series": ["interstitial H in a stack of amorphous HfO₂ on monolayer MoS₂, by its depth at interface 2, monolayer MoS₂ over amorphous HfO₂"], "model": "The clean cell has 198 atoms and is 12.7 × 11.0 Å in the plane. It repeats 6 Å of monolayer MoS₂ and 13 Å of amorphous HfO₂, with no vacuum. The periodic stack alternates unstrained monolayer MoS₂ with amorphous HfO₂, whose outermost O atoms are 11 Å apart, across van der Waals gaps. One S atom has a weak bond of 2.9 Å to an exposed Hf. The oxide's faces have 2.9 hydroxyl groups per nm². The oxide was melted and quenched alone, between flat walls, on the learned potential NEP89, and then annealed on the learned potential PET-MAD, while a restraint kept the film from polarising along the normal. This one was chosen from 8 that r²SCAN+rVV10 relaxed, by their energies, gaps, built-in fields and odd coordinations. r²SCAN+rVV10 aged it by keeping whichever of 252 local disturbances lowered it without ordering the glass further, and relaxed its atoms and its period. It is one model of many possible local structures.", "method": "Plane-wave PAW DFT in our DFT code, with waves that fade out about a cutoff of 510 eV and end at 561, the one k-point (¼, ¼, ¼) and 0.01 eV of Gaussian smearing. The meta-GGA r²SCAN and the screened hybrid HSE06 each relaxed all the atoms, at a fixed lattice. In this stack r²SCAN has rVV10 and HSE06 has D3(BJ), and the others have no dispersion. In the model that corrects for periodic images, the sheet has its bulk crystal's permittivities over one layer's spacing, and a further 0.6 Å of vacuum, with smoothed edges, parts it from the insulator on each side. That width was fitted to the far atoms' potentials in 58 charged states of such stacks with glasses, and in five with h-BN. The learned potential PET-MAD, which knows no charge, relaxed 68 starts near this site and proposed 31 forms. Rough neutral single points, and then the relaxed states' orbitals, suggested which charges could be stable with the Fermi level between about -0.9 and 3.7 eV on HSE06's scale below. No charge past ±4 was tried, nor past ±2 in a cell that differs from the clean one only by an O atom or an added H. r²SCAN relaxed the likeliest forms, and some that were built by rule, with the charge +1, 0 or −1. In each charge that it held, it also relaxed any new form among the lowest two that another learned potential found from those forms and 32 or more distortions. That search had two rounds, whose starts and forms are counted together, repeats included. The second had more and other distortions, and handed up to twice as many forms to r²SCAN. HSE06 relaxed the lowest of them and further starts, with the charge +1, 0 or −1. Each charge's lowest state was then solved again, in every functional, with a free spin and a search for lower electronic states. A charge counts only if it stays at the defect. Its periodic images are removed by this study's own solution of Komsa and Pasquarello's model, with a Gaussian charge and a fitted dipole between layers of calculated permittivity, lined up at the far atoms. As a check, HSE06 relaxed each state again in a cell of twice the area, without that search. A layer's band edges are calculated apart, in the same functional on a k-mesh, and lined up by the potential at its inner atoms. They are the bulk material's, and lack a thin layer's confinement, though a monolayer's are those of the lone sheet. A crystal's have r²SCAN's shift from spin–orbit coupling, which nothing else has, and a glass's lie in the tails of its bands. No energy has vibrations or temperature.", "known_errors": "Against 10 measured levels of dangling bonds at Si and SiC under SiO₂, HSE06 was 0.58 eV off on average (28% of the gap). That failed our check, as it did no better between like cases than predicting no change. On Si its +1/0 levels were on average 0.31 eV too low (28%), and its 0/−1 levels 0.13 eV too high (12%). On SiC those of a C adatom over a second-layer C, which may not be the measured centre, were 2.01 eV too high (62%). Against 46 measured levels of main-group defects in bulk crystals, placed in the middle of such stacks' channels, HSE06 gave a value for 43, and was 0.13 eV off on average (7% of the gap). That missed our marks, but beat predicting no change between like cases. Against 24 measured levels of transition metals placed likewise, HSE06 was 0.18 eV off on average (13% of the gap). That passed our check. Against 9 measured levels in insulators, which are less surely assigned, HSE06 gave a value for 7, and was 0.54 eV off on average (8% of the insulator's calculated gap), mostly too low. That missed our marks, but beat predicting no change between like cases. Against 36 measured valence offsets at insulators, HSE06 was 0.73 eV off on average (36% of their size), mostly too low. That missed our marks, but beat predicting no change between like cases. HSE06's isotropic hyperfine couplings were a median of 22% from 9 measured ones. That missed our marks, but beat predicting no change between like cases. A 4×4 k-mesh moved r²SCAN's formation energies of seven defects by up to 0.03 eV (about 1%) in a stack on Si that is 12 Å wide, and a Si vacancy's by 0.18 eV (about 5%) in one of 11 Å. The search for forms had one round unless the method says two, and it can miss a lower one, above all in a glass. After one round, a harder search put some charge over 0.1 eV lower in r²SCAN in 18 of 70 random defects, by 0.55 eV on average (19% of those formation energies) and up to 1.3. After two, a third round did so in 8 of 50 others, by 0.47 eV on average (23% of those formation energies) and up to 1.0. A state with fewer than two unpaired electrons had our DFT code's light search for lower electronic states, and its standard one lowered none of 180 such states. In 139 defects, VASP's r²SCAN levels on the same structures differed by 0.02 eV on average (0.8% of the first layer's HSE06 gap).", "notes": ["The defect may have further levels in its own layer's wider gap, since a charge whose orbital lies in the bands of monolayer MoS₂ can't be kept on it here.", "At a level outside the gap of monolayer MoS₂, one of the two charges would in time give its carrier to those bands. It stays at the defect here, since this thin cell's gap is wider or its own atoms hold it."], "conventions": "Edges, levels and orbitals count from each functional's own valence edge of monolayer MoS₂, where that layer comes nearest to the defect. A formation energy has the Fermi level there, and exchanges atoms with H₂ molecules. Atoms keep their numbers in the clean stack. The near atoms' places count from the defect's centre, with z across the layers. Each is at its periodic image nearest that, so a bond may cross the cell's edge. An IAO charge is an atom's charge in our DFT code's intrinsic atomic orbitals. A distortion leaves out any shift of the whole sheet against the film.", "band_edges_eV": {"HSE06": {"monolayer MoS₂": {"valence": 0.0, "conduction": 2.12}, "amorphous HfO₂": {"valence": -0.91, "conduction": 4.64}}, "HISS": {"monolayer MoS₂": {"valence": 0.0, "conduction": 2.14}, "amorphous HfO₂": {"valence": -1.33, "conduction": 5.03}}, "TASK": {"monolayer MoS₂": {"valence": 0.0, "conduction": 1.76}, "amorphous HfO₂": {"valence": -0.41, "conduction": 4.9}}, "r²SCAN": {"monolayer MoS₂": {"valence": 0.0, "conduction": 1.73}, "amorphous HfO₂": {"valence": -0.5, "conduction": 3.91}}}, "lowest held charges as the Fermi level rises through the gap of monolayer MoS₂": {"HSE06": ["+1"], "HISS": ["+1"], "TASK": ["+1"], "r²SCAN": ["+1"]}, "charge_transition_levels": [{"charges": "+1/−1", "eV": {"HSE06": 2.99, "HISS": 3.11, "TASK": 2.88, "r²SCAN": 2.62}, "against monolayer MoS₂": {"over the conduction edge": ["HSE06", "HISS", "TASK", "r²SCAN"]}, "in_HSE06": {"both_charges_can_be_the_lowest": true, "mass_weighted_distortion_angstrom_root_u": 8.0, "note": "The two charges differ in their bonds, so the distortion and any relaxation energy include that rebonding, which may have a barrier.", "from the edges of monolayer MoS₂, eV": {"over_valence": 2.99, "under_conduction": -0.87}, "from the edges of amorphous HfO₂, eV": {"over_valence": 3.9, "under_conduction": 1.65}, "eV in a cell of twice the area": 3.0}}], "charge_states": [{"charge": "+1", "formation_energy_eV": {"HSE06": -2.83, "HISS": -2.98, "r²SCAN": -2.28}, "in_HSE06": {"net_spin_moment_mu_B": 0, "atoms": [{"atom": "H199", "bonds_angstrom": {"O149": 0.961}, "iao_charge": 0.36}, {"atom": "Hf68", "bonds_angstrom": {"O165": 2.002, "O125": 2.023, "O177": 2.086, "O103": 2.118, "O146": 2.121, "O184": 2.139}, "iao_charge": 1.5, "iao_charge_in_the_clean_stack": 1.52}, {"atom": "O149", "bonds_angstrom": {"H199": 0.961, "Hf90": 2.141, "Hf66": 2.18}, "bond_angles_degrees": [103.3, 117.9, 128.9], "iao_charge": -0.78, "iao_charge_in_the_clean_stack": -0.79}], "new_bonds_angstrom": {"O149–H199": 0.96}, "broken_bonds_angstrom": {"Hf68–O149": 3.35}, "largest_move_of_a_host_atom_angstrom": {"within 5 Å": 0.86, "beyond": 0.38}, "included_correction_for_periodic_images_eV": 0.04, "near_atoms_angstrom": {"H199": [0.0, 0.0, 0.0], "O149": [0.42, 0.25, -0.83], "S3": [0.23, -0.64, 2.1], "O146": [-1.51, -1.52, -1.62], "Hf66": [0.37, -1.18, -2.47], "Hf90": [0.42, 2.14, -1.82], "O165": [-1.58, 1.85, -1.86], "S5": [-1.32, 2.11, 2.04], "O133": [1.31, 0.69, -3.05], "O154": [2.46, -1.39, -1.95], "Hf68": [-2.61, 0.18, -2.26], "S11": [1.82, 2.11, 2.05], "O158": [2.47, 2.16, -1.19], "S31": [-2.92, -0.62, 2.07], "Mo9": [0.25, 1.21, 3.61], "Hf57": [3.29, 0.52, -2.06], "O184": [-1.17, -0.17, -3.81], "O125": [-3.93, -0.67, -1.0], "O103": [-3.42, -1.42, -3.39], "O177": [-3.4, 1.46, -3.72]}}, "change of HSE06's formation energy in a cell of twice the area, eV": 0.03, "higher_forms_without_the_electronic_search": {"HSE06": [{"eV_higher": 0.22, "net_spin_moment_mu_B": 0, "new_bonds_angstrom": {"O146–H199": 0.96}}], "r²SCAN": [{"eV_higher": 0.14, "net_spin_moment_mu_B": 0, "new_bonds_angstrom": {"O146–H199": 0.97}}, {"eV_higher": 0.25, "net_spin_moment_mu_B": 0, "new_bonds_angstrom": {"O125–H199": 0.97}}]}}, {"charge": "−1", "formation_energy_eV": {"HSE06": 3.15, "HISS": 3.24, "r²SCAN": 2.96}, "in_HSE06": {"net_spin_moment_mu_B": 0, "atoms": [{"atom": "H199", "bonds_angstrom": {"S31": 1.39}, "iao_charge": 0.03}], "new_bonds_angstrom": {"S31–H199": 1.39}, "largest_move_of_a_host_atom_angstrom": {"within 5 Å": 0.31, "beyond": 0.27}, "included_correction_for_periodic_images_eV": -0.06, "near_atoms_angstrom": {"O149": [-0.37, 0.34, -1.16], "H199": [-1.71, -0.09, 0.91], "S3": [0.36, -0.69, 2.02], "Hf66": [0.36, -1.15, -2.45], "Hf90": [0.3, 2.11, -1.87], "O146": [-1.54, -1.73, -1.76], "S5": [-1.23, 2.07, 1.99], "Hf68": [-2.39, 0.22, -2.15], "S31": [-2.67, -0.61, 1.77], "O154": [2.41, -1.34, -1.87], "O158": [2.32, 2.13, -1.13], "O133": [1.33, 0.72, -3.06], "S11": [1.9, 2.05, 2.03], "O165": [-1.78, 2.2, -2.01], "Mo9": [0.32, 1.14, 3.56], "Hf57": [3.3, 0.59, -2.07], "O184": [-1.17, -0.12, -3.83]}}, "change of HSE06's formation energy in a cell of twice the area, eV": 0.05, "higher_forms_without_the_electronic_search": {"HSE06": [{"eV_higher": 0.38, "net_spin_moment_mu_B": 0, "new_bonds_angstrom": {"Hf90–H199": 1.98}}], "r²SCAN": [{"eV_higher": 0.03, "net_spin_moment_mu_B": 0, "new_bonds_angstrom": {"S5–H199": 1.43}}, {"eV_higher": 0.11, "net_spin_moment_mu_B": 0, "new_bonds_angstrom": {"S3–H199": 1.4}}, {"eV_higher": 0.15, "net_spin_moment_mu_B": 0, "new_bonds_angstrom": {"S34–H199": 1.43}}, {"eV_higher": 0.19, "net_spin_moment_mu_B": 0, "new_bonds_angstrom": {"Hf90–H199": 1.99}}, {"eV_higher": 0.29, "net_spin_moment_mu_B": 0, "new_bonds_angstrom": {"Hf68–H199": 1.95, "Hf80–O147": 2.47}}, {"eV_higher": 0.49, "net_spin_moment_mu_B": 0, "new_bonds_angstrom": {"S5–H199": 1.34}, "broken_bonds_angstrom": {"S5–Mo41": 3.25}}, {"eV_higher": 0.73, "net_spin_moment_mu_B": 0, "new_bonds_angstrom": {"S11–H199": 1.34}, "broken_bonds_angstrom": {"Mo9–S11": 3.21}}]}}], "charges_tried_and_not_held": {"HSE06": {"0": "the charge or a change of bonds went elsewhere in the stack"}}, "agreement_of_the_functionals": {"formation_energies_of_one_sign": "2 of 2"}, "run_times": ["r²SCAN relaxation in our DFT code, 35 runs (198 to 199 atoms): 98 to 2,485 s each on 16 vCPUs (AMD EPYC, AMD EPYC 9755, Intel Xeon, Intel Xeon 6975P-C).", "search of the defect's forms with the learned potential PET-MAD, 2 runs (199 atoms): 318 to 330 s each on 16 vCPUs (AMD EPYC).", "r²SCAN single point with a search for lower states in our DFT code, 4 runs (198 to 199 atoms): 407 to 1,095 s each on 16 vCPUs (AMD EPYC, Intel Xeon).", "r²SCAN rough single points on the proposed forms in our DFT code, 5 runs (199 atoms): 141 to 529 s each on 16 vCPUs (AMD EPYC, Intel Xeon, Intel Xeon 6975P-C).", "relaxations with a learned potential, and not DFT, 6 runs (199 atoms): 7 to 15 s each on one shared H100.", "HSE06 relaxation in our DFT code, 6 runs (198 to 199 atoms): 648 to 2,331 s each on 16 vCPUs (AMD EPYC, AMD EPYC 9755, Intel Xeon, Intel Xeon 6975P-C, Intel Xeon Platinum 8488C).", "HSE06 single point with a search for lower states in our DFT code (198 atoms): 58 s on one H200.", "HSE06 single point with a search for lower states in our DFT code, 2 runs (199 atoms): 1,354 to 2,118 s each on 32 vCPUs (AMD EPYC).", "HISS single point with a search for lower states in our DFT code, 2 runs (199 atoms): 2,001 to 5,737 s each on 32 vCPUs (AMD EPYC, Intel Xeon).", "HISS single point with a search for lower states in our DFT code (198 atoms): 92 s on one H100.", "TASK single point with a search for lower states in our DFT code, 3 runs (198 to 199 atoms): 451 to 604 s each on 16 vCPUs (AMD EPYC).", "HSE06 relaxation in our DFT code (396 atoms): 50 s on one H200.", "HSE06 relaxation in our DFT code, 2 runs (397 atoms): 59 to 93 s each on one H100."]}